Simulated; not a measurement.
{"formula": "Fr2LiMnO4", "space_group": "Cmc2_1", "property": "relaxed structure and formation energy", "method": {"name": "r²SCAN+U (U = 1.7 eV on Mn)", "program": "dft", "known_error": "On oxides and halides with a U in our tests, it missed measured formation enthalpies by 0.03 eV per atom and volumes by 1% on average."}, "notes": ["DFT took every step of the relaxation. No distortion of lower symmetry was looked for, except any that an order of spins or orbitals brings, so the crystal may be unstable against one.", "The values with spin–orbit coupling rest on a further run, with no atom moved and the spins started along c. All the others leave it out.", "The hull is built from a list of measured and predicted phases of these elements, in the same method. Most of those were relaxed by a learned potential and then loosely by DFT, which in a few left the potential's cell as it was.", "The energies of the metals with a U, and of O₂, F₂ and Cl₂, each have a shift that is fitted to measured formation enthalpies.", "A label such as Fr1 counts that element's sites, in the structure's order.", "The formation energy is relative to bcc Fr (a calculated form, as the solid has never been made), bcc Li, Mn's fitted energy and O₂'s fitted energy.", "Our list of phases has no other structure of this formula, so none was compared.", "Nearly all the compounds of Fr from which the hull is built are copies of like elements' compounds, so a missing competing phase is likelier than usual.", "Francium has no stable isotope, so this crystal is radioactive.", "In our tests on oxides, the gap in r²SCAN with a U missed measured ones by 0.5 eV on average, and was about as often too wide as too narrow.", "r²SCAN+U can choose the wrong magnetic order, or give one to a crystal that really has none."], "caution": "Some of these results are doubtful; see the notes after them.", "structure": {"cell": {"a": 6.064, "b": 12.461, "c": 8.289}, "sites": [["Fr", "4a", 0, 0.0742, 0], ["Fr", "4a", 0, 0.3942, 0.1393], ["Li", "4a", 0, 0.2095, 0.4176], ["Mn", "4a", 0, 0.2976, 0.6991], ["O", "4a", 0, 0.1651, 0.6467], ["O", "4a", 0, 0.3582, 0.5153], ["O", "8b", 0.2317, 0.329, 0.8022]], "relaxed_in": "r²SCAN+U (U = 1.7 eV on Mn)", "before_relaxation": {"source": "a guess, made by putting other elements into another crystal's structure, with its cell estimated from like compounds, by learned potentials and a fit to DFT's volumes", "space_group": "Cmc2_1", "cell": {"a": 6.073, "b": 12.386, "c": 8.321}, "sites": [["Fr", "4a", 0, 0.0733, 0], ["Fr", "4a", 0, 0.3957, 0.1406], ["Li", "4a", 0, 0.2076, 0.4193], ["Mn", "4a", 0, 0.3009, 0.7001], ["O", "4a", 0, 0.164, 0.6536], ["O", "4a", 0, 0.3593, 0.5104], ["O", "8b", 0.2349, 0.3371, 0.8028]]}}, "values": {"formation_energy_eV_per_atom": -1.838, "energy_above_hull_meV_per_atom": 0, "band_gap_eV": 2.19, "gap_is_direct": false, "least_direct_gap_eV": 2.28, "density_g_per_cm3": 6.07, "volume_Å3_per_atom": 19.57, "magnetic_order": "antiferromagnetic", "kind_of_order_is_decided_in_this_method": false, "net_moment_μB_per_formula_unit": 0.0, "formation_energy_with_spin_orbit_eV_per_atom": -1.84, "band_gap_with_spin_orbit_eV": 2.18, "dimensions_of_bonding": 3, "is_polar": true, "nearest_neighbours_Å": {"Mn–O": 1.69, "Li–O": 1.95, "Fr–O": 3.12}, "neighbours": {"Fr1": "10 O (6 at 3.14 to 3.22 and 4 at 3.83 to 3.84 Å), 1 Li at 3.60 Å and 3 Mn (1 at 3.74 and 2 at 3.80 Å) [2 more O at 4.61 Å]", "Fr2": "10 O (8 at 3.12 to 3.49 and 2 at 3.96 Å), 3 Li (1 at 3.26 and 2 at 3.77 Å), 4 Mn (1 at 3.84, 1 at 3.87 and 2 at 3.89 Å) and 2 Fr at 3.94 Å [2 more O at 4.49 Å]", "Li": "4 O (2 at 1.95, 1 at 1.98 and 1 at 2.02 Å) [LiO₄, with angles of 83, 113, 114 and 115°]", "Mn": "4 O (2 at 1.69, 1 at 1.70 and 1 at 1.71 Å) [MnO₄ tetrahedron, angles 102 to 112°]", "O1 and O2": "1 Mn at 1.70 to 1.71 Å, 1 Li at 1.98 to 2.02 Å and 4 Fr at 3.12 to 3.25 Å", "O3": "1 Mn at 1.69 Å, 1 Li at 1.95 Å and 6 Fr at 3.22 to 3.96 Å"}, "shortest_distances_of_other_pairs_Å": {"Li–Mn": 2.58}, "lowest_mixture_of_other_formulas": [{"formula": "Fr3MnO4", "space_group": "Imm2", "share_of_atoms": 0.625, "formation_energy_eV_per_atom": -1.697, "structure_is_by_analogy": true}, {"formula": "Li2MnO3", "space_group": "C2/m", "share_of_atoms": 0.281, "formation_energy_eV_per_atom": -2.198, "structure_is_from": "the Materials Project"}, {"formula": "Li2O", "space_group": "Fm-3m", "share_of_atoms": 0.047, "formation_energy_eV_per_atom": -2.031, "structure_is_from": "the Materials Project"}, {"formula": "FrO2", "space_group": "I4/mmm", "share_of_atoms": 0.047, "formation_energy_eV_per_atom": -0.99, "structure_is_by_analogy": true}], "energy_above_that_mixture_meV_per_atom": -17}, "notes_on_the_results": {"notes": ["The lowest orders that were compared lie within 1 meV per magnetic atom of each other, so in this method the crystal would order only below about 10 K, if at all, unless other pairs of spins couple more strongly.", "Through its 4 O, Li shares an edge with 1 Mn, and corners with 2 Mn. Through its 4 O, Mn shares an edge with 1 Li, and corners with 2 Li. That count leaves out Fr.", "The relaxed crystal is itself among the listed phases, one built by analogy with a form of Cs₂LiMnO₄.", "The magnetic order is undecided, since the lowest states are too close to rank with confidence.", "The gap depends on the order: in r²SCAN+U and on the same k-points, another state, with a net moment of 2.0 μB per formula unit, has a gap that is 0.06 eV narrower.", "Occupations of the d shells' natural orbitals, out of 1 for each spin, with U = 1.7 eV on Mn: Mn, majority 0.99 × 2, 0.49, 0.48 × 2 and minority 0.39, 0.38 × 2, 0.27, 0.26.", "The electrons with a U may settle in several states, and this is the lowest that a search found in this cell.", "The band gap is indirect, from the zone-boundary point k = (0, 0, 0.5) to the zone-boundary point k = (0.5, 0.5, 0.5). The least direct gap lies at the zone-boundary point k = (0, 0, 0.5). Here k is in the reciprocal axes of the conventional cell."]}, "run_times": {"relaxation_and_ground_state": ["r²SCAN+U single point, 11 runs: from 37 s (16 atoms, 36 k-points, light settings) to 2.9 min (32 atoms, 18 k-points, spin-polarised, light settings) on 4 vCPUs (Intel Xeon), summing to 18 min.", "r²SCAN+U single point, 7 runs (spin-polarised): from 36 s (32 atoms, 18 k-points, light settings) to 93 s (32 atoms, 24 k-points, light settings) on 16 vCPUs (Intel Xeon), summing to 7.4 min.", "r²SCAN+U search for the lowest filling of the orbitals, 2 runs (16 atoms, 12 k-points, spin-polarised, light settings): 31 s to 1.8 min each on 4 vCPUs (Intel Xeon).", "r²SCAN+U relaxation (16 atoms, 36 k-points, spin-polarised, 9 steps): 2.4 min on 16 vCPUs (Intel Xeon).", "r²SCAN+U single point with band energies, 2 runs (16 atoms, 144 k-points, spin-polarised): 74 s (bands at 12 k-points) and 1.7 min (bands at 61 k-points) on 16 vCPUs (Intel Xeon).", "r²SCAN+U single point with band energies (16 atoms, 24 k-points, bands at 10 k-points, spin-polarised): 1.8 min on 4 vCPUs (Intel Xeon).", "r²SCAN+U+SOC single point with band energies (16 atoms, 24 k-points, bands at 10 k-points): 2.5 min on 16 vCPUs (Intel Xeon).", "Together these used 5.5 vCPU-hours."]}}